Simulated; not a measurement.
{"formula": "La4Rh2Ir", "space_group": "Fdd2", "property": "electric field gradients and quadrupole couplings", "method": {"name": "r²SCAN", "program": "dft", "known_error": "These runs use's own PAW data, which differ from the ground state's."}, "notes": ["The gradients are for atoms at rest. Vzz is the tensor's principal value of largest size. A coupling is the size of eQVzz/h, for the isotope's tabulated quadrupole moment Q (Stone, IAEA, INDC(NDS)-0833, 2021). A site's number counts its element's sites in the structure's order.", "Spin–orbit coupling is left out, which can move the gradients at and beside Ir. In our tests it moved some heavy elements' by next to nothing, and Bi's in Bi₂Se₃ by over half."], "caution": "Some of these results are doubtful; see the notes after them.", "values": {"sites": {"La1": {"Vzz_1e21_V_per_m2": 8.13, "asymmetry": 0.15, "isotope": "139La", "quadrupole_coupling_size_MHz": 40.5, "highest_NQR_line_MHz": 8.66}, "La2": {"Vzz_1e21_V_per_m2": 8.74, "asymmetry": 0.33, "isotope": "139La", "quadrupole_coupling_size_MHz": 43.5, "highest_NQR_line_MHz": 9.22}, "Rh": {"Vzz_1e21_V_per_m2": -9.89, "asymmetry": 0.23}, "Ir": {"Vzz_1e21_V_per_m2": -21.5, "asymmetry": 0.3, "Vzz_axis": "along a (towards a neighbouring Rh)", "isotope": "191Ir", "quadrupole_coupling_size_MHz": 423, "highest_NQR_line_MHz": 215}}}, "structure": {"cell": {"a": 12.69, "b": 14.844, "c": 8.499}, "sites": [["La", "16b", 0.1187, 0.1668, 0], ["La", "16b", 0.1225, 0.1666, 0.4914], ["Rh", "16b", 0.0044, 0.25, 0.2476], ["Ir", "8a", 0, 0, 0.0031]], "relaxed_in": "r²SCAN", "starting_structure": "a calculated one from the Alexandria database"}, "ground_state": {"method": "r²SCAN", "program": "dft", "energy_above_hull_meV_per_atom": 46, "magnetic_order": "none"}, "notes_on_the_results": {"notes": ["By Löwdin's projections in the DFT code, Ir's d orbitals hold 8.12 electrons, and dxy + dx²−y² − (dxz + dyz)/2 − dz² is +0.06, with z along the axis of Vzz. These counts move charge from anions to cations, so they compare only between sites with like neighbours, and to about 0.03 electron. A positive imbalance makes Vzz more positive, but uneven p orbitals, which aren't counted, often outweigh it.", "The gradient at Ir is less sure than the known error says.", "At La1, La2 and Rh, a coarser mesh of k-points may change the gradient by up to a quarter, or by 0.04 × 10²¹ V/m² where it is small."]}, "run_times": {"this_property": ["r²SCAN single point with electric field gradients (14 atoms, 500 k-points): 98 s on 16 vCPUs (Intel Xeon).", "r²SCAN single point with electric field gradients on a coarser k-mesh as a check (14 atoms, 240 k-points): 1.7 min on 4 vCPUs (Intel Xeon).", "r²SCAN single point (14 atoms, 240 k-points): 23 s on 16 vCPUs (AMD EPYC).", "Together these used 39 vCPU-minutes."]}}